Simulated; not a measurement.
{"formula": "Cs3MgMn2Cl9", "space_group": "R3m", "property": "orbital make-up of the electronic states", "method": {"name": "r²SCAN+U+rVV10 (U = 1.7 eV on Mn), with Löwdin's projections of the states", "program": "our DFT code", "known_error": "In our tests on eleven compounds of Cr to Ni, VASP's U, which acts on other orbitals than our DFT code's, gave the d states 1 to 9 points more of the valence edge, in one made the lowest empty state another band's, and moved the d states' centre up by up to 0.4 eV and the anion's p down by up to 0.6 in the five where those were compared, while another choice of orbitals often changes a share by 10 to 60% of itself."}, "notes": ["Our DFT code projects the states on free atoms' orbitals, made orthogonal by Löwdin's method, and our own script averages over energy, so counts and shares are approximate.", "A shell's centre is the mean energy of the middle 80% of its filled states, over all its element's atoms, and its marks are the means around their 10% and 90% points. Its count includes its share of the bonds, so a formally empty shell has one too.", "Energies are from the valence-band top, and states are counted down to −12 eV, or −17 for Cs 5p and Cl 3p. A shell may have gaps between its marks, so its centre is a mean and needn't be a level. Weight in a distant band can pull a mark far out, and the centre too.", "The U lowers the filled states of the shell that it acts on and raises the empty ones, so these figures depend on its size.", "The shares of the highest filled and the lowest empty state are means over any states that are degenerate with them. Those within 0.3 eV can differ, since a flatter band nearby can outweigh that state.", "The rest of the states lies in shells that aren't named, such as most elements' outer s, or in no orbital, as between the atoms. Most metals' empty p shells aren't projected on, so their neighbours' counts and shares take in part of that weight.", "The empty d shell of Cs isn't projected on, so the other atoms' shares take in part of that weight.", "These states are calculated without spin–orbit coupling, which would split Cs 5p.", "The remaining notes are on the crystal's structure and ground state.", "In our tests on five chlorides and bromides, the gap in r²SCAN with a U was up to 1.5 eV too narrow.", "r²SCAN+U+rVV10 can choose the wrong magnetic order, or give one to a crystal that really has none."], "values": {"filled_shells": {"Cs 5p": {"electrons_per_atom": 6.0, "centre_eV": -6.66, "lower_mark_eV": -6.8, "upper_mark_eV": -6.3}, "Mn 3d": {"electrons_per_atom": 5.2, "centre_eV": -2.77, "lower_mark_eV": -4.0, "upper_mark_eV": -0.6}, "Cl 3p": {"electrons_per_atom": 5.7, "centre_eV": -2.16, "lower_mark_eV": -3.8, "upper_mark_eV": -1.0}}, "shares_within_0.3_eV_of_the_valence_band_top_percent": {"Cl 3p": 63, "Mn 3d": 35, "the rest": 2}, "shares_within_0.3_eV_of_the_conduction_band_bottom_percent": {"Mn 3d": 90, "Cl 3p": 3, "the rest": 7}, "shares_of_the_highest_filled_state_percent": {"Cl 3p": 65, "Mn 3d": 33, "the rest": 1}, "shares_of_the_lowest_empty_state_percent": {"Mn 3d": 86, "Cl 3p": 4, "the rest": 11}}, "structure": {"cell": {"a": 7.218, "c": 27.1}, "sites": [["Cs", "3a", 0, 0, 0], ["Cs", "3a", 0, 0, 0.2197], ["Cs", "3a", 0, 0, 0.4387], ["Mg", "3a", 0, 0, 0.6043], ["Mn", "3a", 0, 0, 0.7201], ["Mn", "3a", 0, 0, 0.8356], ["Cl", "9b", 0.1602, 0.8398, 0.777], ["Cl", "9b", 0.1652, 0.8348, 0.5532], ["Cl", "9b", 0.1751, 0.8249, 0.3284]], "relaxed_in": "r²SCAN+U+rVV10 (U = 1.7 eV on Mn)", "starting_structure": "a calculated one, made by putting other elements into a structure from the Materials Project or the Crystallography Open Database and relaxing it with the learned potential PET-OMat"}, "ground_state": {"method": "r²SCAN+U+rVV10", "program": "our DFT code", "energy_above_hull_meV_per_atom": 2, "magnetic_order": "antiferromagnetic"}, "notes_on_the_results": {"notes": ["The highest energy at which Cs 5p holds most of the states is −6.53 eV, and the next band begins 1.65 eV above that."]}, "run_times": {"this_property": ["Our DFT code, r²SCAN+U+rVV10 single point with density of states (30 atoms, 48 k-points, 405-point k-mesh for the density of states, spin-polarised): 4.4 min on 16 vCPUs (AMD EPYC)."]}}